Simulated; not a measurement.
{"formula": "HfCo2", "space_group": "R3m", "property": "relaxed structure and ground state", "method": {"name": "B3LYP", "program": "dft", "in_general": "The crystal is relaxed with density functional theory in a plane-wave PAW code, using B3LYP, a hybrid functional that was fitted to molecules, with a fifth of exact exchange, with spin. DFT starts from a learned potential's guess (PET-MAD or PET-OMat) where that lies near the starting structure, and from the starting structure too where the guess goes far. A few collinear magnetic orders are tried wherever a moment survives, and the relaxation keeps the starting symmetry unless such an order lowers it. All this is at 0 K, for perfectly ordered crystals, without zero-point energy, spin–orbit coupling, a Hubbard U or long-range dispersion forces. Here r²SCAN relaxes each crystal first and searches its magnetic orders. B3LYP then relaxes it again on a coarser k-mesh, and its energy is corrected to the usual mesh by the change that r²SCAN shows between the two. In HSE06, where we tested it, that leaves an error of about 2 meV per atom in an insulator, and up to 20 in a metal. Where both functionals give a crystal no moments and a gap of over 0.15 eV, and r²SCAN shows that the coarser mesh displaces its structure, that is corrected in the same way.", "caveats": ["In a magnetic alloy or element, B3LYP has several states of the d orbitals, and one of lower symmetry may lie below this one. In our tests in HSE06 one did in four of eight such metals, by 0.04 to 0.21 eV per atom.", "The hcp Co that was compared keeps the crystal's symmetry. In our tests in HSE06, a state of its d orbitals with lower symmetry lay up to 0.11 eV per atom below that, though still above fcc Co."]}, "notes": ["B3LYP began from r²SCAN's result, and ran on a coarser k-mesh. Its energy is corrected to the usual mesh by the change that r²SCAN shows between the two, which in a metal leaves it uncertain by 5 to 20 meV per atom.", "The hcp Co that was compared keeps the crystal's symmetry. In our tests in HSE06, a state of its d orbitals with lower symmetry lay up to 0.11 eV per atom below that, though still above fcc Co."], "structure": {"cell": {"a": 4.803, "c": 13.629}, "sites": [["Hf", "3a", 0, 0, 0], ["Hf", "3a", 0, 0, 0.223], ["Co", "3a", 0, 0, 0.6076], ["Co", "9b", 0.1677, 0.8323, 0.4427]], "relaxed_in": "B3LYP", "starting_structure": "a measured one from the Crystallography Open Database", "before_relaxation": {"space_group": "Fd-3m", "origin_choice": 2, "cell": {"a": 6.898}, "sites": [["Hf", "8a", 0.125, 0.125, 0.125], ["Co", "16d", 0.5, 0.5, 0.5]]}}, "values": {"volume_Å3_per_atom": 15.13, "density_g_per_cm3": 10.84, "formation_energy_eV_per_atom": -0.168, "band_gap_eV": 0.0, "magnetic_order": "antiferromagnetic", "net_spin_moment_μB_per_formula_unit": 0.0, "largest_atomic_spin_moment_μB": 1.86}, "measured": ["The calculation began from the structure of COD 1524140 (Buschow et al., Journal of the Less-Common Metals 59, 61, 1978)."], "notes_on_the_results": {"notes": ["Relaxed HfCo₂: space group R3m, 6 atoms in the primitive cell, 15.13 Å³ per atom, 10.84 g/cm³", "The crystal began in space group Fd-3m with 6 atoms in the primitive cell, and lost some of that symmetry.", "Neighbours: Hf1 has 12 Co (6 at 2.83, 3 at 2.89 and 3 at 3.35 Å) and 4 Hf (1 at 3.04 and 3 at 3.15 Å). Hf2 has 12 Co (9 at 2.86 and 3 at 3.30 Å) and 4 Hf (1 at 3.04 and 3 at 3.15 Å). Co1 has 6 Co (3 at 2.64 and 3 at 2.68 Å) and 6 Hf (3 at 2.86 and 3 at 2.89 Å) [icosahedron]. Co2 has 6 Co at 2.39 to 2.68 Å and 6 Hf (4 at 2.83 to 2.86 and 2 at 3.30 to 3.35 Å) [icosahedron].", "Formation energy: −0.168 eV per atom, from hcp Hf (space group P6_3/mmc) and ferromagnetic fcc Co (space group Fm-3m; B3LYP puts this form 191 meV per atom lower than hcp Co).", "Magnetism: antiferromagnetic, with no net moment. Spins are parallel out to 2.42 Å, and opposed in all of the Co1–Co2 pairs at 2.64 Å and in none at 2.68 Å. The spins form (001) layers 2.3 Å apart, two up and two down. The moments within atomic spheres, whose radii are about 0.4 of each atom's shortest bond and so grow with it, are Hf2 ±0.06, Hf1 ±0.16, Co2 ±1.86, Co1 ±1.76 μB. r²SCAN puts a state with other moments lower, but this is the lowest that B3LYP reached. In r²SCAN itself, the best order with opposed spins lies 70 meV per Co above parallel spins.", "A second start, with a U on the open shells, didn't converge in at least one of the states that were compared. So a lower state may have been missed, which can lie 0.2 eV per atom below this one. In a magnetic alloy or element, B3LYP has several states of the d orbitals, and one of lower symmetry may lie below this one. In our tests in HSE06 one did in four of eight such metals, by 0.04 to 0.21 eV per atom.", "r²SCAN had relaxed the crystal to 13.63 Å³ per atom.", "Band gap (B3LYP): none, so it is a metal."]}, "run_times": {"this_calculation": ["r²SCAN single point, 14 runs: from 4 s (6 atoms, 7×7×7 k-mesh, light settings) to 33 s (12 atoms, 256 k-points, spin-polarised, light settings) on 4 vCPUs (AMD EPYC), summing to 3.4 min.", "r²SCAN single point, 2 runs (12 atoms, 500 k-points, spin-polarised): 18 to 32 s each on 16 vCPUs (AMD EPYC).", "r²SCAN relaxation (6 atoms, 8×8×8 k-mesh, spin-polarised, 5 steps): 13 s on 4 vCPUs (AMD EPYC).", "r²SCAN relaxation, 3 runs (spin-polarised): from 9 s (6 atoms, 8×8×8 k-mesh, 2 steps) to 32 s (12 atoms, 256 k-points, 8 steps) on 16 vCPUs, summing to 69 s.", "B3LYP single point, 4 runs (6 atoms, 6×6×6 k-mesh, spin-polarised): 54 s to 2.6 min each on 16 vCPUs, summing to 7.8 min.", "B3LYP single point (12 atoms, 108 k-points, spin-polarised): 35 min on 32 vCPUs (AMD EPYC).", "B3LYP single point, with its SCF unconverged, 2 runs (12 atoms, 108 k-points, spin-polarised): 45 s to 1.7 min each on 32 vCPUs.", "B3LYP single point, with its SCF unconverged (6 atoms, 6×6×6 k-mesh, spin-polarised): 26 s on 16 vCPUs (AMD EPYC).", "B3LYP relaxation (6 atoms, 6×6×6 k-mesh, spin-polarised, 4 steps): 2.6 min on 16 vCPUs (AMD EPYC).", "B3LYP relaxation, 2 runs (12 atoms, spin-polarised): 22 min (75 k-points, 5 steps) and 94 min (108 k-points, 8 steps) on 32 vCPUs (AMD EPYC).", "B3LYP relaxation, with its SCF unconverged (12 atoms, 108 k-points, spin-polarised): 30 s on 32 vCPUs (AMD EPYC).", "Together these used 86 vCPU-hours."]}}